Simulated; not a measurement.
{"formula": "SrCuAs", "space_group": "P6_3/mmc", "property": "point defect", "of": {"defect": "Cu vacancy"}, "method": {"name": "r²SCAN supercell at one k-point, searched from several starting structures in PBEsol, corrected for its size, and set against HSE06's band edges", "program": "VASP 6.6.1, with our DFT code for the band edges and the permittivity, and pydefect 0.10.1 for the correction", "known_error": "This sort of defect wasn't checked systematically, but donors' levels deeper than 0.1 eV were 0.4 eV from measured ones on average, and anion vacancies' 0.6 eV; formation energies were 0.5 eV off for Schottky and Frenkel pairs, nearly all in halides, and a like calculation of neutral oxygen vacancies was 0.8 eV off."}, "notes": ["Charges from +1 to −1 were calculated, in a supercell of 48 atoms whose images lie 11.2 Å apart. There, at one mean-value k-point, away from Γ, VASP relaxed six defect structures with PBEsol, and then, with r²SCAN, the best at each charge that the defect held. A relaxation stops, often at its first step in the second functional, once it is predicted to gain under 4 meV more in the first or 8 meV in the second, and that gain is counted. One that runs out of steps may have up to 50 meV left. The size correction (after Kumagai and Oba) uses a static permittivity of 16.5 to 19.2 by axis."], "caution": "Some of these results are doubtful; see the notes after them.", "values": {"host_band_gap_eV": 0.54, "stable_charges": [0, -1], "transition_levels": [{"charges": "0/-1", "above_valence_band_eV": 0.01, "below_conduction_band_eV": 0.53, "kind": "shallow acceptor"}], "formation_energy_with_fermi_level_at_valence_band_top_eV": {"0": -0.04, "-1": -0.04}, "formation_energy_with_fermi_level_in_mid_gap_eV": -0.3, "growth_for_these_energies": {"favours_the_defect": "most", "chemical_potentials_from_elements_at_0_K_eV": {"Cu": -0.25}, "in_equilibrium_with": ["solid SrAs from the Materials Project"]}, "opposite_growth": {"chemical_potentials_from_elements_at_0_K_eV": {"Cu": 0.0}, "in_equilibrium_with": ["elemental Cu"], "adds_to_formation_energy_eV": 0.25}}, "structure": {"cell": {"a": 4.248, "c": 8.566}, "sites": [["Sr", "2a", 0, 0, 0], ["Cu", "2c", "1/3", "2/3", 0.25], ["As", "2d", "1/3", "2/3", 0.75]], "relaxed_in": "r²SCAN", "starting_structure": "a calculated one from the Materials Project"}, "ground_state": {"method": "r²SCAN", "program": "our DFT code", "energy_above_hull_meV_per_atom": 0, "magnetic_order": "none"}, "notes_on_the_results": {"notes": ["Aligned by the mean electrostatic potential, HSE06's valence-band top lies 0.31 eV below r²SCAN's, and its conduction-band bottom 0.13 eV above r²SCAN's, whose gap is 0.10 eV with the supercell's settings. Unless it is said below, a deep level stays put while those edges move, so its depth changes by that edge's shift.", "The level (0/−1) is shallow: no deeper state of its hole was found by a search that began in PBEsol, and a hydrogen-like model with a calculated band mass of 0.22 free-electron masses binds it by under 0.01 eV.", "At a charge of −1, its 3 nearest As (at first 2.45 Å away) move about 0.05 Å outwards.", "When neutral it costs about nothing, so it mixes freely with the host.", "With so narrow a gap in r²SCAN the bands are far from parabolic, so the band mass is rough, and so is a shallow level's depth.", "The remaining notes are on the crystal's structure and ground state.", "In r²SCAN, a gap as narrow as this crystal's is often half the real one, or less."]}, "run_times": {"this_property": ["Our DFT code, r²SCAN single point (6 atoms, 81 k-points): 6 s on 4 vCPUs (AMD EPYC).", "Our DFT code, HSE06 single point with band energies, 2 runs (6 atoms, 196 k-points): 44 s (bands at 3 k-points) and 57 s (bands at 1 k-point) on 16 vCPUs (AMD EPYC).", "Our DFT code, r²SCAN single point with band energies (6 atoms, 196 k-points, bands at 4 k-points): 8 s on 4 vCPUs (AMD EPYC).", "Our DFT code, r²SCAN DFPT Γ-point phonons, permittivity and Born charges with their ground state (6 atoms, 405 k-points, further k-points of its own for the field's response): 66 s on 16 vCPUs (AMD EPYC).", "pydefect, finite-size charge corrections, 5 runs: 2 s each on 4 vCPUs (Intel Xeon), summing to 10 s.", "Its runs, timed or not, include those on the perfect crystal, and any on an element, but not those behind its hull of competing phases."]}}